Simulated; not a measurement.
{"formula": "ErCoC2", "space_group": "Amm2", "property": "vacancy", "of": {"defect": "C vacancy", "charge": 0}, "method": {"name": "r²SCAN supercell, relaxed in a fixed cell", "program": "our DFT code", "known_error": "In 25 pure metals the vacancy's energy was 0.3 eV from the measured one on average and up to 1.1 eV off; no alloy or metallic compound was checked, and of magnetic compounds only two oxides, whose O vacancies were 0.3 and 0.9 eV too high."}, "notes": ["It is in a supercell of 72 atoms that repeats every 9.8 Å.", "The 4f electrons of Er are held in the core, so their moments are left out, and their number can't change beside a vacancy.", "In the compound the chemical potential of C is at most its element's, and wherever it is lower, the vacancy costs less by as much.", "The remaining notes are on the crystal's structure and ground state.", "Er is calculated as trivalent, with its 4f electrons held in the core, so their moment and levels are left out. Its PAW file is pslibrary's, regenerated with an added f projector that was set by agreement with VASP."], "structure": {"cell": {"a": 3.499, "b": 4.456, "c": 5.933}, "sites": [["Er", "2a", 0, 0, 0], ["Co", "2b", 0.5, 0, 0.3842], ["C", "4e", 0.5, 0.1544, 0.693]], "relaxed_in": "r²SCAN", "starting_structure": "a calculated one from the Materials Project"}, "values": {"formation_energy_with_its_atom_put_in_its_element_eV": 1.64, "the_same_with_no_atom_moved_eV": 2.18, "element_as": "graphite (space group P6_3/mmc)", "change_of_net_moment_without_4f_moments_muB": 0.0}, "ground_state": {"method": "r²SCAN", "program": "our DFT code", "energy_above_hull_meV_per_atom": 0, "magnetic_order_without_4f_moments": "none"}, "notes_on_the_results": {"notes": ["Relaxing moves the nearest atom, C, by 0.10 Å outwards.", "A learned potential (PET-OMat) gave DFT its first guess, and found no other low minimum by pushing the atoms around this vacancy."]}, "run_times": {"this_property": ["The learned potential PET-OMat, relaxations of a supercell with a vacancy (71 atoms, 1 defect position): 70 s on 16 vCPUs (AMD EPYC).", "Our DFT code, r²SCAN relaxation in a fixed cell, 2 runs (3×3×3 k-mesh): 1.7 min (72 atoms, 6 steps) and 1.9 min (71 atoms, 5 steps) on 16 vCPUs (Intel Xeon).", "Our DFT code, r²SCAN single point, 5 runs: from 20 s (4 atoms, 3,240 k-points) to 13 min (71 atoms, 180 k-points) on 16 vCPUs (Intel Xeon), summing to 32 min.", "Our DFT code, r²SCAN single point (4 atoms, 486 k-points): 13 s on 4 vCPUs (Intel Xeon).", "Together these used 9.8 vCPU-hours.", "Its runs, timed or not, include those on the perfect crystal, but not any shared ones behind its element's energy."]}}